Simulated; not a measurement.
{"formula": "TiTa2Mn3", "space_group": "P4/mmm", "property": "Bader charges", "method": {"name": "r²SCAN, with Bader's analysis of the density", "program": "our DFT code", "known_error": "In our tests on over 100 crystals, our DFT code's and VASP's mean charges of an element differed by 0.01 e in the median, and by about 0.3 e at most, in perchlorates, where our DFT code's match a calculation with all the electrons."}, "notes": ["Sites are numbered by element in the order of the structure's list, and are given only where an element's atoms differ by 0.05 e or more.", "A Bader charge is not an oxidation state: in a salt it's usually smaller, and in an alloy it also counts how the atoms share the space.", "Our own script averages the atoms' charges, and gives any maximum of the density on a bond between two like atoms of a non-metal or metalloid to those atoms.", "Electrons between the atoms, as in an electride, count as an atom's unless the density has a maximum there.", "The values leave out spin–orbit coupling.", "The remaining notes are on the crystal's structure and ground state.", "r²SCAN can give a metal moments that are too large, or that the real one lacks, and can choose the wrong order."], "structure": {"cell": {"a": 3.025, "c": 9.049}, "sites": [["Ti", "1a", 0, 0, 0], ["Ta", "2g", 0, 0, 0.3301], ["Mn", "1d", 0.5, 0.5, 0.5], ["Mn", "2h", 0.5, 0.5, 0.1658]], "relaxed_in": "r²SCAN", "starting_structure": "a calculated one from the Alexandria database"}, "values": {"mean_charges_e": {"Ti": 1.23, "Ta": 0.67, "Mn": -0.86}, "charges_of_unlike_sites_e": {"Mn1": -0.72, "Mn2": -0.93}, "mean_basin_volumes_Å3": {"Ti": 9.9, "Ta": 14.6, "Mn": 14.6}}, "ground_state": {"method": "r²SCAN", "program": "our DFT code", "energy_above_hull_meV_per_atom": 12, "magnetic_order": "ferrimagnetic"}, "run_times": {"this_property": ["Our DFT code, r²SCAN single point with Bader charges (6 atoms, 1,024 k-points, spin-polarised): 63 s on 4 vCPUs (AMD EPYC)."]}}